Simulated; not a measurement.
{"formula": "GdMoB4", "space_group": "Pbam", "property": "magnetic ordering temperature, exchange couplings and magnons", "method": {"name": "r²SCAN fit to collinear orders' energies, with a classical Monte Carlo", "program": "The DFT code and UppASD 6.0.2", "known_error": "Our tests had too few crystals with such spins to give its error."}, "notes": ["These values belong to the calculated collinear order, which may well not be the real one, and another order would have others.", "The couplings are from the energies of collinear orders, with the relaxed crystal held. 21 runs were made, in cells of up to 48 atoms. The k-meshes have 36 to 72 points.", "The Curie–Weiss temperature is much rougher than an ordering temperature, and can have the wrong sign where couplings compete.", "With the same couplings, quantum spins S would have mean-field and Curie–Weiss temperatures (S + 1)/S times as large as these classical ones.", "The model leaves out the spins' dipolar energy, which matters where they order at a few kelvin.", "The remaining notes are on the crystal's structure and ground state.", "In an intermetallic compound, boride, carbide or silicide of a transition metal, the gap in r²SCAN can be too wide as well as too narrow.", "r²SCAN can choose the wrong magnetic order, or give one to a crystal that really has none."], "caution": "Some of these results are doubtful; see the notes after them.", "values": {"curie_temperature_K": null}, "structure": {"cell": {"a": 6.044, "b": 11.686, "c": 3.645}, "sites": [["Gd", "4g", 0.1265, 0.1498, 0], ["Mo", "4g", 0.1278, 0.4172, 0], ["B", "4h", 0.0245, 0.6926, 0.5], ["B", "4h", 0.1135, 0.547, 0.5], ["B", "4h", 0.1348, 0.968, 0.5], ["B", "4h", 0.2155, 0.8145, 0.5]], "relaxed_in": "r²SCAN", "starting_structure": "a calculated one from the Materials Project"}, "ground_state": {"method": "r²SCAN", "program": "dft", "energy_above_hull_meV_per_atom": 0, "magnetic_order": "ferromagnetic", "kind_of_order_is_decided_in_this_method": false}, "notes_on_the_results": {"notes": ["The fit is too poor for any of the figures below to be given as a value. Such a misfit comes from couplings of more than two spins, from orbitals that are filled differently in different orders, or from longer couplings than could be fitted.", "They are fitted to E = −Σ J e·e over pairs of unit vectors, so a positive J favours parallel spins. There are 7 couplings, out to 6.0 Å, which take in those of longer bonds. Of the couplings, 4 are too small to tell from none, and taken as none. The fit misses the energies by 0.62 meV per spin, where those energies span 3.5 meV per spin. The spins are Gd 7.0 μB, by the orders' net moments.", "The chief couplings in meV, each with the first atom's number of such neighbours: Gd–Gd +0.64 (2 at 3.64 Å), +0.23 (4 at 5.28 Å), +0.53 (2 at 6.03 Å).", "All of one atom's couplings add up to: Gd +3.29 meV.", "In the model this order is stable against every small turn, so no spiral, canting or other order lies lower.", "In a classical Monte Carlo (UppASD) it orders at 9.5 K, against 13 K in mean field. The Curie–Weiss temperature is +13 K.", "Magnons, by UppASD's linear spin-wave theory without anisotropy: their band is 1.9 meV wide, and the stiffness D of ħω = Dq² is 3.0 meV Å², the geometric mean of three principal values that run from 1.2 to 5.2. That is an exchange stiffness A of 0.13 pJ/m.", "The remaining notes are on the crystal's structure and ground state.", "The magnetic order is undecided, since the lowest states are too close to rank with confidence.", "The gap depends on the order: in r²SCAN and on the same k-points, another state, with opposed spins and no net moment, has a gap that is 0.17 eV wider."]}, "run_times": {"this_property": ["r²SCAN single point, 3 runs (24 atoms, 72 k-points, spin-polarised): 33 to 64 s each on 4 vCPUs (AMD EPYC), summing to 2.6 min.", "r²SCAN single point, 18 runs (spin-polarised): from 13 s (24 atoms, 72 k-points) to 49 s (48 atoms, 40 k-points) on 16 vCPUs (AMD EPYC), summing to 8.8 min.", "UppASD, classical Heisenberg Monte Carlo temperature scan with the model's ground state and spin waves (4 spins and 16 couplings per cell, supercells of some thousands of spins): 19 s on 16 vCPUs (AMD EPYC).", "Together these used 2.6 vCPU-hours."]}}